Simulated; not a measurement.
{"material": "Fd-3m Bi₂Ru₂O₇(111) on P6₄22 TaSi₂(0001)", "family": "joints between two conductors", "design": {"substrate": "TaSi2", "film": "Bi2Ru2O7", "fit": 1}, "method": "One abrupt interface between two stoichiometric slabs in vacuum, at 0 K, with the film strained to the substrate. Indices are on the axes of each space group's standard setting. Each crystal was relaxed beforehand in r²SCAN+rVV10 in VASP. The learned potential PET-MAD ranked its faces and endings, and with D3 chose the arrangement, and but for magnetic metals and some other magnets set the film's thinning and inner displacements and each slab's far face, which DFT holds as they are. r²SCAN+rVV10 in our DFT code (PAW, 480 eV, dipole correction) relaxed up to 6 Å on each side of the interface, and the same atoms of each slab alone, for up to three pairs of endings. The values are those of the pair with the highest work of separation less the cost of its two cuts, which is the potential's less what the bare slabs gain in DFT.", "check_against_measurements": {"summary": "The works were compared with published values for 30 pairs. The 6 pairs of solid elements, whose values rest on estimated surface energies, were 0.27 J/m² off (root mean square), but the 24 of a metal on a carbide, nitride or boride, mostly measured as liquid drops and then raised by 28% (the median by which the solid metals' calculated surface energies exceed their liquids' measured surface tensions), were 1.3 J/m² too high on average, and their differences hardly beat predicting none (1.15 against 1.26 J/m²). The work functions of 41 faces, nearly all of elements, were 0.31 eV off, and 0.11 eV too low on average. Works between other compounds, and the distance, are unchecked. About a fifth of the library was added after this comparison: most of its magnets, ordered alloys and semimetals, every crystal of over 24 atoms, and those with Pr, Nd or a noble gas.", "properties": {"work of separation": {"bar": "missed, with an error in a change of 1.18 J/m², against a bar of 0.45 and 1.44 for predicting no change", "least_change_taken_as_resolved": "1.45 J/m²"}, "contact potential": {"bar": "missed, with an error in a change of 0.41 eV, against a bar of 0.30 and 0.82 for predicting no change", "least_change_taken_as_resolved": "0.45 eV"}}}, "warnings": ["Nothing tests how far the two crystals would react in time, or whether this interface could be grown. Other faces, endings or oxygen contents can give very different values."], "caution": "Some of these results are doubtful; see the notes after them.", "substrate": {"formula": "TaSi2", "space_group": "P6_422", "lattice_lengths_A": [4.767, 4.767, 6.553], "face": "(0001)", "cells_in_the_ending": 1, "outer_planes_before_relaxing": "TaSi₂, TaSi₂ at 2.2 Å", "on_the_relaxed_bare_face": "each element's outermost atom lies at a depth of 0.0 Å for Si and 0.2 Å for Ta", "bare_work_function_eV": 4.26}, "film": {"formula": "Bi2Ru2O7", "space_group": "Fd-3m", "lattice_lengths_A": [10.266, 10.266, 10.266], "face": "(111)", "cells_in_the_ending": 1, "outer_planes_before_relaxing": "O₄, Bi₃Ru at 1.0 Å, O₄ at 2.0 Å", "on_the_relaxed_bare_face": "each element's outermost atom lies at a depth of 0.0 Å for Bi, 0.2 Å for O and 1.1 Å for Ru", "note": "The lattice lengths are the unstrained crystal's, and the bare levels the strained film's.", "bare_work_function_eV": 5.29}, "fit": "3 cells of Bi₂Ru₂O₇(111) on 7 of TaSi₂(0001), with [2-1-1] along [5-4-10], in 137.8 Å² and 258 atoms; the film is strained by +0.3% and +0.3% in the plane and +0.4% along its normal", "values": {"work_of_separation_J_per_m2": 2.97, "shortest_distance_across_A": 1.69, "contact_potential_eV": 1.03}, "standard_errors": {}, "definitions": {"work_of_separation_J_per_m2": "The energy to part the interface into two relaxed slabs, with the film still strained.", "shortest_distance_across_A": "The shortest distance between an atom of the substrate and one of the film.", "contact_potential_eV": "The film's work function less the substrate's, on the bare faces that join."}, "search": ["the learned potential PET-MAD, with D3's dispersion, relaxed 96 placings of 2 pairs of endings, and has a work of separation of 2.95 J/m² for this one", "TaSi₂ ends, before relaxing and in one cell of its face, in TaSi₂, TaSi₂ at 2.2 Å", "Bi₂Ru₂O₇ ends, before relaxing and in one cell of its face, in O₄, Bi₃Ru at 1.0 Å, O₄ at 2.0 Å"], "other_endings": ["in the same DFT with Bi₂Ru₂O₇ ending in O₃, BiRu₃ at 0.5 Å, O₃ at 0.9 Å, O₄ at 2.5 Å, which ranks 0.16 J/m² behind: contact potential −0.55 eV and work of separation 2.85 J/m², with a bare work function of 3.71 eV for Bi₂Ru₂O₇ and O–Si nearest across (its joined cell's furthest atom, of O, moved 0.74 Å; less sure, for a slab that may have changed form)"], "bonding": "shortest distance across 1.69 Å (O–Si, the film's atom first); contacts within 1.17 times their covalent radii and 0.7 Å of both atoms' shortest: O–Si 5.8 per nm² at 1.69–1.77 Å, O–Ta 5.1 per nm² at 1.92–2.27 Å", "structure": {"cell_A": [[-2.384, 12.386, 0.0], [-9.534, -8.257, 0.0], [0.0, 0.0, 38.4]], "symbols": "Ta Si Si Ta Si Si Ta Si Si Ta Si Si Ta Si Si Ta Si Si Ta Si Si Ta Si Si Ta Si Si Ta Si Si Ta Si Si Ta Si Si Ta Si Si Ta Si Si Ta Si Si Ta Si Si Ta Si Si Ta Si Si Ta Si Si Ta Si Si Ta Si Si Ta Si Si Ta Si Si Ta Si Si Ta Si Si Ta Si Si Ta Si Si Ta Si Si Ta Si Si Ta Si Si Ta Si Si Ta Si Si Ta Si Si Ta Si Si Ta Si Si Ta Si Si Ta Si Si Ta Si Si Ta Si Si Ta Si Si Ta Si Si Ta Si Si O O O Bi Ru Ru Ru O O O O O O O Bi Bi Bi Ru O O O O O O O Bi Ru Ru Ru O O O O O O O Bi Bi Bi Ru O O O O O O O Bi Ru Ru Ru O O O O O O O Bi Bi Bi Ru O O O O O O O Bi Ru Ru Ru O O O O O O O Bi Bi Bi Ru O O O O O O O Bi Ru Ru Ru O O O O O O O Bi Bi Bi Ru O O O O O O O Bi Ru Ru Ru O O O O O O O Bi Bi Bi Ru O O O O", "substrate_atoms": 126, "positions_from_the_learned_potential_A": [[-5.96, -2.06, 7.72], [-8.38, -0.73, 7.61], [-5.93, 8.99, 7.61], [-4.77, -4.13, 9.81], [-4.76, -1.31, 9.82], [-7.15, -2.82, 9.82], [-3.58, -2.06, 11.98], [-5.91, -0.66, 11.98], [-6.01, -3.46, 11.99], [-5.97, -2.07, 14.15], [-8.38, -0.65, 14.16], [-5.95, 8.89, 14.18], [-4.78, -4.11, 16.49], [-4.73, -1.33, 16.28], [-7.15, -2.81, 16.32], [-3.5, -2.04, 18.52], [-5.85, -0.84, 18.5], [-6.24, -3.34, 18.81], [-8.34, 2.06, 7.72], [-10.76, 3.4, 7.61], [-5.93, 0.73, 7.61], [-7.15, 0.0, 9.81], [-7.15, 2.82, 9.82], [-9.54, 1.31, 9.82], [-5.96, 2.06, 11.98], [-8.29, 3.47, 11.98], [-8.39, 0.67, 11.99], [-8.34, 2.07, 14.15], [-10.74, 3.5, 14.17], [-5.93, 0.65, 14.17], [-7.17, -0.0, 16.42], [-7.16, 2.8, 16.32], [-9.56, 1.34, 16.32], [-5.96, 1.91, 18.4], [-8.13, 3.26, 18.72], [-8.54, 0.7, 18.67], [-3.57, 2.06, 7.72], [-6.0, 3.4, 7.61], [-1.16, 0.73, 7.61], [-2.38, 0.0, 9.81], [-2.38, 2.82, 9.82], [-4.77, 1.31, 9.82], [-1.19, 2.06, 11.98], [-3.52, 3.47, 11.98], [-3.63, 0.67, 11.99], [-3.57, 2.05, 14.15], [-6.01, 3.47, 14.18], [-1.1, 0.67, 14.13], [-2.36, -0.02, 16.22], [-2.36, 2.81, 16.34], [-4.73, 1.28, 16.29], [-1.17, 1.98, 18.56], [-3.51, 3.36, 18.74], [-3.53, 0.67, 18.39], [-5.96, 6.19, 7.72], [-6.0, -4.85, 7.61], [-3.54, 4.86, 7.61], [-4.77, 4.13, 9.81], [-4.76, 6.95, 9.82], [-7.15, 5.44, 9.82], [-3.58, 6.19, 11.98], [-5.91, 7.59, 11.98], [-6.01, 4.79, 11.99], [-5.98, 6.18, 14.17], [-5.99, -4.77, 14.2], [-3.54, 4.77, 14.17], [-4.73, 4.06, 16.37], [-4.76, 6.93, 16.31], [-7.12, 5.41, 16.35], [-3.57, 6.27, 18.52], [-5.91, 7.41, 18.64], [-5.97, 4.78, 18.49], [-8.34, -6.19, 7.72], [-1.23, 3.4, 7.61], [-8.31, 4.86, 7.61], [-9.54, 4.13, 9.81], [-7.15, -5.44, 9.82], [-9.54, -6.95, 9.82], [-8.34, 6.19, 11.98], [-8.29, -4.79, 11.98], [-10.78, 4.79, 11.99], [-8.32, -6.18, 14.18], [-1.24, 3.48, 14.16], [-8.3, 4.78, 14.19], [-9.51, 4.12, 16.46], [-7.17, -5.42, 16.36], [-9.53, -6.94, 16.31], [-8.31, 6.22, 18.47], [-8.36, -4.73, 18.47], [-10.73, 4.93, 18.59], [-10.72, -2.06, 7.72], [-3.61, 7.53, 7.61], [-8.31, -3.4, 7.61], [-9.54, -4.13, 9.81], [-9.53, -1.31, 9.82], [-2.38, 5.44, 9.82], [-8.34, -2.06, 11.98], [-10.68, -0.66, 11.98], [-1.24, 4.79, 11.99], [-1.2, 6.2, 14.15], [-3.67, 7.59, 14.13], [-8.29, -3.47, 14.17], [-9.57, -4.08, 16.35], [-9.58, -1.3, 16.28], [-2.42, 5.43, 16.33], [-8.39, -1.95, 18.37], [-10.73, -0.7, 18.36], [-1.32, 4.79, 18.68], [-3.57, 10.32, 7.72], [-3.61, -0.73, 7.61], [-10.69, 0.73, 7.61], [-2.38, 8.26, 9.81], [-2.38, 11.07, 9.82], [-4.77, 9.56, 9.82], [-10.73, 2.06, 11.98], [-1.14, -0.66, 11.98], [-3.63, 8.92, 11.99], [-3.57, 10.32, 14.16], [-3.64, -0.66, 14.11], [-10.65, 0.67, 14.13], [-2.41, 8.27, 16.23], [-2.34, 11.06, 16.32], [-4.78, 9.57, 16.3], [-10.81, 2.02, 18.63], [-1.18, -0.75, 18.39], [-3.6, 8.99, 18.39], [-6.74, 0.78, 30.79], [-4.95, -1.4, 30.76], [-3.99, 1.38, 30.74], [-2.43, 3.13, 30.74], [-5.71, 2.26, 30.32], [-6.83, -1.02, 30.34], [-3.34, -0.4, 30.3], [-4.49, 3.86, 30.39], [-6.4, 6.04, 29.92], [-7.35, 3.32, 29.93], [-5.63, 2.0, 28.43], [-3.63, -0.3, 28.4], [-6.62, -0.83, 28.44], [-2.24, 3.07, 28.66], [-6.45, 6.5, 27.63], [-7.71, 3.03, 27.56], [-4.05, 3.66, 27.25], [-5.31, 0.29, 27.46], [-6.13, 4.42, 26.87], [-5.0, -1.41, 26.44], [-6.9, 0.84, 26.44], [-4.03, 1.44, 26.43], [-3.72, 3.6, 24.99], [-6.57, 6.9, 24.88], [-7.96, 2.8, 24.96], [-6.3, 4.41, 24.59], [-4.89, -1.78, 24.52], [-3.65, 1.69, 24.5], [-7.32, 0.96, 24.52], [-3.63, -0.27, 23.95], [-5.6, 1.92, 23.98], [-6.62, -0.86, 24.0], [-4.68, -2.16, 22.6], [-7.64, 1.05, 22.45], [-3.38, 1.98, 22.51], [-6.29, 4.08, 22.32], [-5.58, 2.18, 21.78], [-4.61, 5.82, 21.83], [-3.5, -0.42, 21.66], [-9.3, 1.67, 21.39], [-5.92, 0.35, 19.76], [-6.89, 7.1, 20.04], [-3.81, 3.57, 20.4], [-8.12, 3.09, 20.41], [-4.36, 7.66, 30.79], [-2.57, 5.48, 30.76], [-1.61, 8.27, 30.74], [-9.58, 1.75, 30.74], [-3.32, 9.14, 30.32], [-4.45, 5.86, 30.34], [-10.49, -1.78, 30.3], [-2.11, 10.74, 30.39], [-1.63, 0.54, 29.92], [-2.58, -2.19, 29.93], [-3.24, 8.88, 28.43], [-10.78, -1.67, 28.4], [-4.24, 6.05, 28.44], [-9.39, 1.7, 28.66], [-1.68, 0.99, 27.63], [-2.95, -2.48, 27.56], [-11.2, 2.28, 27.25], [-2.93, 7.17, 27.46], [-1.36, -1.08, 26.87], [-2.62, 5.47, 26.44], [-4.51, 7.72, 26.44], [-1.64, 8.32, 26.43], [-10.91, 2.21, 24.98], [-1.79, 1.39, 24.91], [-3.18, -2.67, 24.97], [-1.47, -1.07, 24.56], [-2.53, 5.11, 24.51], [-10.85, 0.3, 24.46], [-4.92, 7.88, 24.52], [-10.8, -1.67, 23.94], [-3.26, 8.9, 23.9], [-4.19, 6.1, 24.02], [-2.56, 4.84, 22.48], [-5.22, 7.97, 22.45], [-10.66, 0.52, 22.41], [-1.44, -1.01, 22.14], [-3.27, 9.16, 21.65], [-9.34, -7.8, 21.73], [-10.65, -1.81, 21.6], [-4.55, -3.79, 21.52], [-3.2, 6.76, 20.47], [-1.46, 1.52, 20.44], [-11.02, 2.35, 20.52], [-3.51, -2.51, 20.37], [-9.13, -6.1, 30.79], [-9.72, 4.11, 30.76], [-6.38, -5.5, 30.74], [-4.82, -3.75, 30.74], [-8.09, -4.62, 30.32], [-9.22, -7.9, 30.34], [-8.1, 5.1, 30.3], [-6.87, -3.03, 30.39], [-8.78, -0.84, 29.92], [-9.73, -3.56, 29.93], [-8.01, -4.88, 28.43], [-8.4, 5.21, 28.4], [-9.01, -7.71, 28.44], [-4.62, -3.81, 28.66], [-8.83, -0.38, 27.63], [-10.1, -3.85, 27.56], [-6.43, -3.22, 27.25], [-7.69, -6.59, 27.46], [-8.51, -2.46, 26.87], [-9.77, 4.09, 26.44], [-9.28, -6.04, 26.44], [-6.41, -5.44, 26.43], [-6.11, -3.28, 25.0], [-8.98, 0.02, 24.86], [-0.82, 4.2, 24.94], [-8.64, -2.44, 24.55], [-9.69, 3.68, 24.52], [-6.06, -5.19, 24.5], [-9.69, -5.88, 24.53], [-8.42, 5.21, 24.06], [-8.0, -4.87, 23.98], [-9.0, -7.71, 23.95], [-9.56, 3.3, 22.51], [-10.0, -5.67, 22.53], [-5.85, -4.87, 22.55], [-8.47, -2.52, 22.18], [-7.97, -4.61, 21.72], [-6.91, -0.97, 21.74], [-8.25, 4.91, 21.74], [-2.11, 3.14, 21.46], [-9.7, 5.45, 19.9], [-8.47, -0.37, 20.06], [-6.21, -3.29, 20.5], [-0.96, 4.51, 20.33]], "relaxed_positions_A": [[-5.96, -2.06, 7.72], [-8.38, -0.73, 7.61], [-5.93, 8.99, 7.61], [-4.77, -4.13, 9.81], [-4.76, -1.31, 9.82], [-7.15, -2.82, 9.82], [-3.58, -2.06, 11.98], [-5.91, -0.66, 11.98], [-6.01, -3.46, 11.99], [-5.96, -2.06, 14.15], [-8.38, -0.65, 14.17], [-5.94, 8.91, 14.19], [-4.78, -4.12, 16.5], [-4.73, -1.33, 16.31], [-7.13, -2.8, 16.35], [-3.48, -2.0, 18.59], [-5.85, -0.86, 18.52], [-6.21, -3.37, 18.79], [-8.34, 2.06, 7.72], [-10.76, 3.4, 7.61], [-5.93, 0.73, 7.61], [-7.15, 0.0, 9.81], [-7.15, 2.82, 9.82], [-9.54, 1.31, 9.82], [-5.96, 2.06, 11.98], [-8.29, 3.47, 11.98], [-8.39, 0.67, 11.99], [-8.34, 2.06, 14.16], [-10.75, 3.48, 14.2], [-5.92, 0.65, 14.18], [-7.17, -0.0, 16.43], [-7.16, 2.79, 16.37], [-9.55, 1.32, 16.39], [-5.94, 1.93, 18.45], [-8.09, 3.35, 18.75], [-8.48, 0.77, 18.76], [-3.57, 2.06, 7.72], [-6.0, 3.4, 7.61], [-1.16, 0.73, 7.61], [-2.38, 0.0, 9.81], [-2.38, 2.82, 9.82], [-4.77, 1.31, 9.82], [-1.19, 2.06, 11.98], [-3.52, 3.47, 11.98], [-3.63, 0.67, 11.99], [-3.57, 2.07, 14.17], [-6.02, 3.47, 14.19], [-1.09, 0.65, 14.15], [-2.36, -0.01, 16.26], [-2.35, 2.82, 16.38], [-4.74, 1.28, 16.34], [-1.2, 2.02, 18.69], [-3.54, 3.37, 18.72], [-3.52, 0.67, 18.45], [-5.96, 6.19, 7.72], [-6.0, -4.85, 7.61], [-3.54, 4.86, 7.61], [-4.77, 4.13, 9.81], [-4.76, 6.95, 9.82], [-7.15, 5.44, 9.82], [-3.58, 6.19, 11.98], [-5.91, 7.59, 11.98], [-6.01, 4.79, 11.99], [-5.98, 6.19, 14.19], [-5.99, -4.78, 14.21], [-3.52, 4.78, 14.18], [-4.74, 4.07, 16.39], [-4.75, 6.92, 16.35], [-7.14, 5.39, 16.39], [-3.57, 6.25, 18.6], [-5.93, 7.37, 18.66], [-6.02, 4.78, 18.55], [-8.34, -6.19, 7.72], [-1.23, 3.4, 7.61], [-8.31, 4.86, 7.61], [-9.54, 4.13, 9.81], [-7.15, -5.44, 9.82], [-9.54, -6.95, 9.82], [-8.34, 6.19, 11.98], [-8.29, -4.79, 11.98], [-10.78, 4.79, 11.99], [-8.32, -6.19, 14.19], [-1.25, 3.47, 14.18], [-8.31, 4.78, 14.2], [-9.52, 4.12, 16.48], [-7.17, -5.4, 16.4], [-9.57, -6.91, 16.34], [-8.32, 6.21, 18.47], [-8.32, -4.7, 18.55], [-10.77, 4.98, 18.55], [-10.72, -2.06, 7.72], [-3.61, 7.53, 7.61], [-8.31, -3.4, 7.61], [-9.54, -4.13, 9.81], [-9.53, -1.31, 9.82], [-2.38, 5.44, 9.82], [-8.34, -2.06, 11.98], [-10.68, -0.66, 11.98], [-1.24, 4.79, 11.99], [-1.2, 6.19, 14.17], [-3.67, 7.6, 14.15], [-8.27, -3.47, 14.18], [-9.56, -4.06, 16.37], [-9.56, -1.27, 16.32], [-2.43, 5.44, 16.37], [-8.38, -1.96, 18.42], [-10.76, -0.68, 18.45], [-1.26, 4.85, 18.66], [-3.57, 10.32, 7.72], [-3.61, -0.73, 7.61], [-10.69, 0.73, 7.61], [-2.38, 8.26, 9.81], [-2.38, 11.07, 9.82], [-4.77, 9.56, 9.82], [-10.73, 2.06, 11.98], [-1.14, -0.66, 11.98], [-3.63, 8.92, 11.99], [-3.57, 10.33, 14.18], [-3.65, -0.66, 14.13], [-10.64, 0.67, 14.16], [-2.41, 8.26, 16.27], [-2.34, 11.06, 16.38], [-4.78, 9.56, 16.35], [-10.81, 1.99, 18.71], [-1.22, -0.71, 18.46], [-3.54, 8.97, 18.47], [-6.8, 0.88, 30.8], [-5.01, -1.3, 30.77], [-4.05, 1.48, 30.75], [-2.49, 3.22, 30.75], [-5.76, 2.35, 30.34], [-6.89, -0.93, 30.35], [-3.39, -0.31, 30.31], [-4.55, 3.95, 30.41], [-6.45, 6.14, 29.93], [-7.4, 3.41, 29.95], [-5.68, 2.09, 28.44], [-3.69, -0.2, 28.41], [-6.68, -0.74, 28.45], [-2.3, 3.16, 28.67], [-6.5, 6.59, 27.64], [-7.77, 3.12, 27.57], [-4.1, 3.75, 27.26], [-5.37, 0.38, 27.47], [-6.18, 4.52, 26.88], [-5.06, -1.32, 26.46], [-6.95, 0.93, 26.45], [-4.08, 1.53, 26.45], [-3.73, 3.68, 25.0], [-6.62, 6.98, 24.9], [-8.01, 2.9, 24.96], [-6.34, 4.51, 24.59], [-4.94, -1.69, 24.53], [-3.73, 1.78, 24.5], [-7.37, 1.06, 24.53], [-3.68, -0.18, 23.98], [-5.65, 2.01, 23.98], [-6.68, -0.76, 24.05], [-4.8, -2.07, 22.61], [-7.71, 1.14, 22.41], [-3.4, 2.02, 22.48], [-6.42, 4.13, 22.36], [-5.75, 2.23, 21.72], [-4.66, 5.86, 21.84], [-3.47, -0.19, 21.62], [-9.41, 1.8, 21.37], [-5.88, 0.28, 19.81], [-6.8, 7.22, 20.11], [-3.79, 3.81, 20.33], [-8.18, 3.2, 20.43], [-4.41, 7.76, 30.8], [-2.62, 5.58, 30.77], [-1.66, 8.36, 30.75], [-9.64, 1.85, 30.75], [-3.38, 9.24, 30.34], [-4.5, 5.95, 30.35], [-10.54, -1.69, 30.31], [-2.16, 10.83, 30.41], [-1.69, 0.63, 29.93], [-2.64, -2.1, 29.95], [-3.3, 8.97, 28.44], [-10.84, -1.58, 28.41], [-4.3, 6.14, 28.45], [-9.45, 1.79, 28.67], [-1.74, 1.09, 27.64], [-3.0, -2.39, 27.57], [-11.25, 2.38, 27.26], [-2.98, 7.27, 27.47], [-1.42, -0.99, 26.88], [-2.68, 5.56, 26.46], [-4.57, 7.82, 26.45], [-1.7, 8.41, 26.45], [-10.94, 2.3, 25.0], [-1.85, 1.47, 24.92], [-3.27, -2.61, 24.97], [-1.53, -0.94, 24.57], [-2.57, 5.2, 24.52], [-10.92, 0.39, 24.48], [-4.97, 7.97, 24.53], [-10.86, -1.57, 23.95], [-3.31, 8.99, 23.95], [-4.21, 6.18, 24.01], [-2.57, 4.91, 22.46], [-5.27, 8.05, 22.49], [-10.72, 0.63, 22.42], [-1.46, -0.91, 22.21], [-3.34, 9.28, 21.65], [-9.31, -7.76, 21.8], [-10.69, -1.72, 21.63], [-4.58, -3.68, 21.56], [-3.24, 6.84, 20.55], [-1.51, 1.46, 20.54], [-11.13, 2.54, 20.58], [-3.43, -2.42, 20.47], [-9.18, -6.01, 30.8], [-9.78, 4.2, 30.77], [-6.43, -5.4, 30.75], [-4.87, -3.66, 30.75], [-8.15, -4.53, 30.34], [-9.27, -7.81, 30.35], [-8.16, 5.19, 30.31], [-6.93, -2.93, 30.41], [-8.84, -0.74, 29.93], [-9.79, -3.47, 29.95], [-8.06, -4.79, 28.44], [-8.46, 5.3, 28.41], [-9.06, -7.62, 28.45], [-4.68, -3.72, 28.67], [-8.89, -0.29, 27.64], [-10.15, -3.76, 27.57], [-6.49, -3.13, 27.26], [-7.75, -6.5, 27.47], [-8.57, -2.36, 26.88], [-9.83, 4.19, 26.46], [-9.34, -5.95, 26.45], [-6.47, -5.35, 26.45], [-6.17, -3.18, 25.01], [-9.04, 0.15, 24.89], [-0.88, 4.28, 24.95], [-8.65, -2.38, 24.55], [-9.72, 3.79, 24.54], [-6.13, -5.1, 24.52], [-9.74, -5.77, 24.54], [-8.45, 5.31, 24.06], [-8.06, -4.75, 24.02], [-9.06, -7.64, 24.03], [-9.62, 3.45, 22.53], [-10.05, -5.55, 22.55], [-5.88, -4.74, 22.58], [-8.52, -2.49, 22.21], [-8.03, -4.54, 21.7], [-6.86, -0.94, 21.79], [-8.28, 5.05, 21.69], [-2.12, 3.21, 21.4], [-9.85, 5.34, 19.92], [-8.39, -0.53, 19.95], [-6.2, -3.21, 20.48], [-0.96, 4.61, 20.32]], "largest_force_eV_per_A": 0.078}, "notes_on_the_results": {"warnings": ["The crystals have begun to react or mix, and the values include that. These atoms have lost at least half of their shortest bonds to their own crystal, and are bonded to the other: 1 O of Bi₂Ru₂O₇ (from Ru to Si)."]}, "run_times": ["structure search with the learned potential PET-MAD and D3 (258 atoms): 1,347 s on 16 vCPUs (AMD EPYC).", "r²SCAN+rVV10 relaxation of a slab in our DFT code, 5 runs (126 to 258 atoms): 81 to 2,783 s each on 16 vCPUs (AMD EPYC, Intel Xeon).", "r²SCAN+rVV10 single point of a slab in our DFT code, 2 runs (258 atoms): 502 to 612 s each on 60 vCPUs (Intel Xeon).", "r²SCAN+rVV10 single point of a slab in our DFT code, 3 runs (126 to 132 atoms): 66 to 567 s each on 16 vCPUs (AMD EPYC, Intel Xeon)."]}